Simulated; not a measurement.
{"formula": "Mg2ZnTe3", "space_group": "Cc", "property": "point defect", "of": {"defect": "interstitial H"}, "method": {"name": "r²SCAN+rVV10 supercell at one k-point, searched from several starting structures in PBEsol, corrected for its size, and set against HSE06's band edges", "program": "VASP 6.6.1, with our DFT code for the band edges and the permittivity, and pydefect 0.10.1 for the correction", "known_error": "Hydrogen's levels were 0.07 eV from measured ones on average in eight semiconductors; formation energies were 0.5 eV off for Schottky and Frenkel pairs, nearly all in halides, and a like calculation of neutral oxygen vacancies was 0.8 eV off."}, "notes": ["Charges from +1 to −1 were calculated, in a supercell of 48 atoms whose images lie 11.8 Å apart. There, at one mean-value k-point, away from Γ, VASP relaxed eleven defect structures with PBEsol, and then, with r²SCAN+rVV10, the best at each charge that the defect held. A relaxation stops, often at its first step in the second functional, once it is predicted to gain under 4 meV more in the first or 8 meV in the second, and that gain is counted. One that runs out of steps may have up to 50 meV left. The size correction (after Kumagai and Oba) uses a static permittivity of 8.2.", "H₂ is taken as no richer than at 1000 K and 1 bar, and all else is at 0 K.", "Only its likeliest places were calculated, so a lower one may have been missed. Only the nearest neighbours are listed, so longer bonds may be left out. HSE06 often makes so wide a gap too narrow, by a few tenths of an eV or, in the widest, by over 2 eV, so levels may lie further from one edge or both than is given, and one just inside the true gap may be missed. The edges' error also passes into the formation energies of charged states, and of those with a shallow or localised carrier.", "The remaining notes are on the crystal's structure and ground state.", "The gap in r²SCAN+rVV10 is typically 20 to 30% too narrow, by our tests.", "With spin–orbit coupling a gap in r²SCAN+rVV10 is usually too narrow, so it needn't be nearer the real one than the gap without."], "values": {"host_band_gap_eV": 2.93, "stable_charges": [1, -1], "transition_levels": [{"charges": "+1/-1", "above_valence_band_eV": 1.19, "below_conduction_band_eV": 1.74}], "formation_energy_with_fermi_level_at_valence_band_top_eV": {"+1": 0.79, "-1": 3.17}, "formation_energy_with_fermi_level_in_mid_gap_eV": 1.7, "growth_for_these_energies": {"favours_the_defect": "most", "chemical_potentials_from_elements_at_0_K_eV": {"H": -0.71}, "in_equilibrium_with": ["H₂ gas at 1000 K and 1 bar"]}}, "structure": {"cell": {"a": 7.737, "b": 13.444, "c": 7.714, "beta": 109.17}, "sites": [["Mg", "4a", 0, 0.0841, 0], ["Mg", "4a", 0.0006, 0.253, 0.5006], ["Zn", "4a", 0.0012, 0.4199, 0.0014], ["Te", "4a", 0.3633, 0.4159, 0.1189], ["Te", "4a", 0.3799, 0.2421, 0.6199], ["Te", "4a", 0.3824, 0.077, 0.1364]], "relaxed_in": "r²SCAN+rVV10", "starting_structure": "a calculated one from the Alexandria database"}, "ground_state": {"method": "r²SCAN+rVV10", "program": "our DFT code", "energy_above_hull_meV_per_atom": 14, "magnetic_order": "none"}, "notes_on_the_results": {"notes": ["Aligned by the mean electrostatic potential, HSE06's valence-band top lies 0.27 eV below r²SCAN+rVV10's, and its conduction-band bottom 0.06 eV above r²SCAN+rVV10's, whose gap is 2.59 eV with the supercell's settings. These values leave out spin–orbit coupling, which narrows the ground state's gap by 0.25 eV. Unless it is said below, a deep level stays put while those edges move, so its depth changes by that edge's shift.", "The level (+1/−1) takes more than one electron at once (negative U), and there the charge 0 lies 0.37 eV higher with its hole self-trapped (and its self-interaction taken out).", "At a charge of +1, it has 1 Te at 1.69 Å. At a charge of −1, it has 3 Mg at 2.01 to 2.04 Å.", "The following capture's numbers are only for information, and aren't settled, since one of its two states is never stable. At a charge of 0 the defect can capture an electron from the conduction-band bottom, which frees 2.11 eV. The atoms then move, by 7.4 amu^½ Å in mass-weighted distance, and give 1.20 eV to phonons, so the emission peaks at 0.91 eV. Of that relaxation, 0.12 eV is the correction for the cell's size, mostly for the ions' polarisation beyond it. The motion and its forces are only those within the cell. By the forces that set off that motion, the phonons' mean energy is 55 meV, and so the Huang–Rhys factor is 22. That makes the band 0.60 eV wide at half its height in the cold, and 0.68 eV at 300 K. The two states' parabolas cross 0.17 eV up, which is the classical barrier to capture without light. Any error in HSE06's gap passes into these energies. This capture is at the level (0/−1), 0.82 eV above the valence-band top and 2.11 eV below the conduction-band bottom. That isn't among the levels above, since the state at a charge of 0 misses being stable by 0.37 eV where it comes nearest. In that state the hole traps itself. 36% of its orbital is on one Te, with 32% on one H nearby. The Te's bond to Zn, of 2.63 Å, lengthens by 0.04 Å, and its 3 bonds to Mg, of 2.77 Å, lengthen by 0.04 Å. Of the atoms that hold it, one H and one Te close from 3.21 to 2.50 Å.", "With the Fermi level at the valence-band top, the formation energy is 2.35 eV at a charge of 0. By these runs that charge is never stable."]}, "run_times": {"this_property": ["Our DFT code, r²SCAN single point, 2 runs (12 atoms): 28 s (3×3×3 k-mesh) and 40 s (5×5×5 k-mesh) on 4 vCPUs.", "Our DFT code, r²SCAN single point with band energies, 3 runs (12 atoms): from 17 s (4×4×4 k-mesh, bands at 4 k-points) to 2.6 min (3×3×3 k-mesh, bands at 80 k-points) on 4 vCPUs, summing to 3.2 min.", "Our DFT code, HSE06 single point with band energies (12 atoms, 3×3×3 k-mesh, bands at 3 k-points): 75 s on 16 vCPUs (AMD EPYC).", "Our DFT code, r²SCAN DFPT Γ-point phonons, permittivity and Born charges with their ground state (12 atoms, 36 k-points, further k-points of its own for the field's response): 8.8 min on 4 vCPUs (Intel Xeon Platinum 8259CL).", "pydefect, finite-size charge corrections, 18 runs: 2 to 4 s each on 4 vCPUs, summing to 49 s.", "Its runs, timed or not, include those on the perfect crystal, and any on an element, but not those behind its hull of competing phases."]}}